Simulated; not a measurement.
{"formula": "Ca5(BO3)3F", "space_group": "Cm", "property": "dielectric response", "method": {"name": "r²SCAN perturbation theory, at 0 K", "program": "dft", "known_error": "In our tests against measurements, in r²SCAN, electronic permittivities of main-group and closed-shell compounds were typically 4% too high (65 crystals), and static ones under 20 were 4% off (85, mostly measured at room temperature)."}, "notes": ["The indices and the reflectance, at normal incidence, hold well below the gap and above the vibrations, and the polarisability is by Clausius and Mossotti's relation. A single permittivity is a mean over directions, and the single index and the reflectance follow from the mean electronic permittivity. The principal indices are listed lowest first, and the birefringence is their spread.", "Tensors have x along a and y in the plane of a and b, and a Born tensor is that of the atom at its site's listed position, with a row for each direction of the field. An element's sites are numbered in the structure's order.", "The listed frequencies are harmonic, at Γ and transverse, with each degenerate set given once. Stability away from Γ wasn't calculated.", "The static permittivity is for a cell that keeps its shape, so it leaves out any part from a piezoelectric strain.", "The remaining notes are on the crystal's structure and ground state.", "The gap in r²SCAN is typically 20 to 30% too narrow, by our tests."], "structure": {"cell": {"a": 8.122, "b": 16.041, "c": 3.534, "beta": 100.77}, "sites": [["Ca", "2a", 0, 0, 0], ["Ca", "4b", 0.112, 0.3824, 0.2933], ["Ca", "4b", 0.235, 0.1783, 0.6357], ["B", "2a", 0.3542, 0, 0.6758], ["B", "4b", 0.4194, 0.304, 0.0495], ["O", "2a", 0.1822, 0, 0.5869], ["O", "4b", 0.0569, 0.1453, 0.06], ["O", "4b", 0.2639, 0.3272, 0.8476], ["O", "4b", 0.4321, 0.2282, 0.2368], ["O", "4b", 0.4413, 0.0742, 0.7212], ["F", "2a", 0.7952, 0, 0.3928]], "relaxed_in": "r²SCAN", "starting_structure": "a measured one from the Crystallography Open Database"}, "values": {"static_permittivity": 10.4, "electronic_permittivity": 2.79, "ionic_permittivity": 7.63, "refractive_index": 1.67, "principal_refractive_indices": [1.64, 1.676, 1.692], "birefringence": 0.052, "reflectance_below_the_gap": 0.063, "electronic_polarisability_Å3_per_formula_unit": 20.2, "static_permittivity_tensor": [[8.11, 0, 0.9], [0, 14.9, 0], [0.9, 0, 8.19]], "electronic_permittivity_tensor": [[2.84, 0, 0.06], [0, 2.81, 0], [0.06, 0, 2.72]], "born_charges_e": [{"site": "Ca1", "mean": 2.41, "tensor": [[2.26, 0, -0.07], [0, 2.59, 0], [-0.04, 0, 2.38]]}, {"site": "Ca2", "mean": 2.41, "tensor": [[2.44, -0.07, 0.03], [-0.07, 2.28, -0.01], [0.03, 0, 2.5]]}, {"site": "Ca3", "mean": 2.32, "tensor": [[2.33, 0.03, 0], [0.01, 2.27, 0.05], [0, 0.04, 2.37]]}, {"site": "B1", "mean": 2.0, "tensor": [[2.52, 0, 0.47], [0, 2.93, 0], [0.44, 0, 0.55]]}, {"site": "B2", "mean": 1.96, "tensor": [[2.53, 0.47, 0.62], [0.42, 2.09, -0.71], [0.62, -0.74, 1.27]]}, {"site": "O1", "mean": -1.82, "tensor": [[-2.42, 0, -0.22], [0, -1.57, 0], [-0.2, 0, -1.47]]}, {"site": "O2", "mean": -1.83, "tensor": [[-2.19, 0.5, -0.04], [0.43, -1.85, -0.11], [-0.08, -0.04, -1.45]]}, {"site": "O3", "mean": -1.85, "tensor": [[-2.16, 0.34, -0.5], [0.29, -1.54, 0.16], [-0.47, 0.18, -1.83]]}, {"site": "O4", "mean": -1.83, "tensor": [[-1.65, -0.06, -0.09], [-0.01, -2.19, 0.45], [-0.09, 0.47, -1.64]]}, {"site": "O5", "mean": -1.84, "tensor": [[-1.79, -0.39, -0.09], [-0.49, -2.36, -0.13], [-0.09, -0.08, -1.38]]}, {"site": "F", "mean": -1.28, "tensor": [[-1.4, 0, -0.03], [0, -1.32, 0], [-0.04, 0, -1.13]]}], "infrared_active_frequencies_cm-1": [36, 97, 103, 117, 130, 137, 138, 176, 188, 198, 205, 207, 208, 234, 237, 246, 248, 255, 265, 278, 278, 285, 287, 295, 298, 301, 309, 314, 314, 327, 327, 339, 349, 589, 598, 600, 604, 617, 624, 737, 747, 748, 941, 943, 949, 1231, 1238, 1257, 1308, 1340, 1341], "permittivity_that_each_adds": [1.31, 0.18, 0.36, 0.79, 0.02, 0.07, 0.09, 0.02, 0.3, 0.09, 0.2, 0.18, 0.02, 0.65, 0.04, 0.43, 0.01, 0.02, 0.22, 0.48, 0.0, 0.42, 0.15, 0.0, 0.02, 0.16, 0.01, 0.14, 0.13, 0.35, 0.11, 0.19, 0.06, 0.0, 0.01, 0.0, 0.0, 0.0, 0.01, 0.02, 0.0, 0.04, 0.0, 0.0, 0.0, 0.03, 0.13, 0.17, 0.02, 0.0, 0.0], "other_optical_frequencies_cm-1": [], "highest_polar_longitudinal_frequency_cm-1": 1373}, "measured": ["Measured: size of the birefringence 0.053 (single crystal, at 589 nm)."], "ground_state": {"method": "r²SCAN", "program": "dft", "energy_above_hull_meV_per_atom": 4, "magnetic_order": "none"}, "notes_on_the_results": {"notes": ["Of the 7.63 that the ions add to the mean permittivity, 1.31 comes from the vibration at 36 cm⁻¹ (kinetic energy 57% O and 41% Ca), 0.79 from that at 117 cm⁻¹ (57% O and 41% Ca) and 0.65 from that at 234 cm⁻¹ (55% O and 30% Ca). The polar vibrations' mean frequency, weighted by what each adds and taken over inverse squares, is 80 cm⁻¹.", "The lowest optical vibration's kinetic energy is 57% O and 41% Ca, and the highest one's 70% B and 29% O."]}, "run_times": {"this_property": ["r²SCAN DFPT Γ-point phonons, permittivity and Born charges with their ground state (18 atoms, 48 k-points, further k-points of its own for the field's response): 5 s on one H100 GPU."]}}